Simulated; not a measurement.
{"formula": "YRh", "space_group": "Pm-3m", "property": "surface energy and work function", "of": {"face": "(1 0 0)", "terminations": ["Rh, with Y at 1.71 Å beneath it as cut", "Y, with Rh at 1.71 Å beneath it as cut"]}, "method": {"name": "r²SCAN on a slab", "program": "dft", "known_error": "In our r²SCAN tests, work functions were 0.2 eV too low on average and up to 0.7 (37 faces of 16 crystals), and five elements' mean surface energies within 21% of measurement; compounds' are untested."}, "notes": ["The surface stress is rough: in our test on one face of a metal, it went from 0.8 to 1.9 N/m with the mesh and the thickness.", "The cut breaks 34.3 Y–Rh (2.96 Å), 8.6 Rh–Rh (3.42 Å) and 8.6 Y–Y (3.42 Å) bonds per nm², for the two new faces together.", "The slab's two sides differ, so its energy and stress are their means, and any pair of numbers is in the order of the terminations.", "The slab is bare and stoichiometric. A learned potential (PET-OMat) chose its cut and starting positions, from which r²SCAN relaxed it, with its middle held. A reconstruction may have been missed, and no other thickness was tried."], "values": {"mean_surface_energy_J_per_m2": 2.0, "work_function_eV": [4.07, 3.5], "mean_tensile_surface_stress_averaged_over_directions_N_per_m": -1.0, "outer_atoms_move_out_from_slab_middle_A": [{"Rh": -0.46}, {"Y": -0.08}]}, "structure": {"cell": {"a": 3.416}, "sites": [["Y", "1a", 0, 0, 0], ["Rh", "1b", 0.5, 0.5, 0.5]], "relaxed_in": "r²SCAN", "starting_structure": "a measured one from the Crystallography Open Database", "slab": {"atoms": 10, "thickness_A": 17.1, "surface_cell": {"a": 3.42, "b": 3.42, "gamma": 90.0}}}, "ground_state": {"method": "r²SCAN", "program": "dft", "energy_above_hull_meV_per_atom": 0, "magnetic_order": "none"}, "notes_on_the_results": {"notes": ["Another cut of this face gives 1.67 J/m².", "Another cut of this face gives 1.81 J/m²."]}, "run_times": {"this_property": ["The learned potential PET-OMat, first guess at the structure, which DFT may not use (2 atoms): 9 s on 4 vCPUs (AMD EPYC).", "The learned potential PET-OMat, screening and relaxations of candidate slabs, 3 runs (at most 112 atoms): from 14 s (1 face) to 29 s (7 faces) on 16 vCPUs (Intel Xeon), summing to 68 s.", "r²SCAN relaxation in a fixed cell, 5 runs (cell with vacuum): from 11 s (10 atoms, 121 k-points, 4 steps) to 36 s (20 atoms, 64 k-points, 4 steps) on 16 vCPUs, summing to 1.7 min.", "r²SCAN relaxation in a fixed cell (32 atoms, 40 k-points, cell with vacuum, 5 steps): 4 s on one H100 GPU.", "r²SCAN single point, 7 runs: from 15 s (4 atoms, 2,736 k-points) to 1.7 min (4 atoms, 2,772 k-points) on 4 vCPUs, summing to 4.6 min.", "r²SCAN single point, 4 runs (cell with vacuum): from 16 s (16 atoms, 144 k-points) to 36 s (32 atoms, 84 k-points) on 16 vCPUs (AMD EPYC), summing to 95 s.", "Together these used 90 vCPU-minutes and 4 s of an H100.", "These runs were for 6 cuts of its faces together."]}}